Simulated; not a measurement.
{"series": "Guests making the same hops into vacancies of amorphous W₃₉Si₂₃N₃₈, in which only the guest changes", "guest": "Ti", "host": "amorphous W₃₉Si₂₃N₃₈", "what": "One Ti atom on a site of W, hopping into a vacancy of that site's element beside it. A real glass needn't diffuse by vacancies, which can close up, above all when it's warm.", "method": "Plane-wave PAW DFT in our DFT code, in neutral cells at the host's own lattice, with a Gaussian smearing of 0.1 eV and no vibrational terms. r²SCAN relaxed the atoms to about 0.025 eV/Å, and ran climbing-image elastic bands to 0.06, at the one k-point (¼, ¼, ¼) and without the program's default test that a top has only one unstable direction. Its energies are single points with a search for lower electronic states, on a shifted 2×2×2 mesh, with a smooth cutoff centred on 510 eV, and are extrapolated to no smearing. PBEsol and RPBE have the same structures, scaled to the host's volume in that functional, with no relaxation or search of their own, so a very low barrier can come out negative. They start from r²SCAN's state, or for a foreign guest from V to Ni afresh, with a moment on it.", "search": "The learned potential PET-MAD-S 1.6 tried 24 random vacancies, each with up to three of its nearest like atoms. 21 stayed open at both ends of a hop with a barrier, and each took its easiest such hop. r²SCAN ran 12 of them for the host's own atom, and these are among those that it confirmed. So they aren't a fair sample of all its sites, and probably favour that atom over a guest. A guest starts from that atom's band. The potential also relaxed three bowed paths for it, and r²SCAN ran the lowest that went another way, if that was about as low. Other neighbours' hops, and the vacancy's way back round the guest, weren't tried.", "definitions": "The substitution energy is that of exchanging a host atom for the guest, with both elements as reservoirs. It and the binding count from any lower state to which the host relaxed once its atom was put back (host_settled_by_eV). A vacancy's formation energy is against its own element too. The binding is positive where the guest makes the vacancy cheaper to form. The barrier is the path's top over its start. The activation over the host's own atom is the guest's barrier, less that atom's on the same hop and less the binding. An element's reference is its crystal, relaxed in each functional: hexagonal close-packed Ti; body-centred cubic W. A rate is (kT/h) exp(−barrier/kT), with that prefactor assumed, for a guest that is already at the start. It ignores the hop back, and so is no rate of diffusion. Neighbours lie within 0.45 Å of the sum of the two covalent radii. Charges and volumes are Bader's, and are null where the program warned of unstable basins at or beside the guest, and for Be, whose charges proved erratic. Moments are Hirshfeld's, and in a host that is otherwise no magnet a small one on the cell alone may be an artefact. atoms_near lists those within 3.6 Å of the guest, by their x, y and z from it in Å. band is at the one k-point, and gives each image's distance of the guest from its start in Å, and its energy in eV. Of the other bands, an unfinished one was usually stopped as too high, so its top is no saddle, and one to no well ends under 0.05 eV below its top. band's_warnings are the program's own codes. estimated_change_at_a_relaxed_volume_eV comes from the pressures and the bulk modulus, and isn't included in any value.", "lab_check": "This sort of host hasn't been checked. In metallic glasses, changes between guests in the main method's mean activation over the host's own atom missed those in measured activation energies of diffusion by 105% of their size.", "known_errors": "Sites differ, and one guest's barriers in one host scatter by a median 60% of their mean. A missed path leaves a barrier too high. Twice as many bowed paths from another seed moved 48 barriers by a mean of 0.000 eV (0.0% of their mean size). Going from the one k-point to the mesh moved 1309 barriers of voids and vacancies by a mean of 0.05 eV (5% of their mean size), and a 3×3×3 mesh then moved 16 voids' barriers by a mean of 0.02 eV (1% of their mean size). VASP's r²SCAN, on the same structures, differed from 23 barriers by a mean of 0.005 eV (0.5% of their mean size). The test of a top's order left 13 voids' barriers unchanged, 12 of them in metallic glasses. Three more, in trial cells of nitrides, gave no comparison, as the repeat found a lower start. No larger cell was tried.", "the_host": {"cells": "3 periodic cells with no surface, chosen from four or five for a low energy and no strong Bragg peak, though so small a cell can be partly ordered or demixed. Learned potentials quenched them from the melt (NEP89, under 1 GPa, at about 7 and 30 K/ps), with springs to keep hot anions from pairing. The learned PET-MAD-S 1.6 annealed each briefly and kept whichever of 330 or more local disturbances, swaps of unlike atoms among them, lowered it, and r²SCAN relaxed it to about zero stress. Such a glass can still settle further, and a deposited film can be more porous, less pure or crystalline.", "atoms_in_a_cell": {"N": 43, "Si": 26, "W": 43}, "in_r²SCAN_without_spin": {"density_g_cm3": 10.99, "one_cell's_rough_bulk_modulus_GPa": 190, "states_at_the_Fermi_level_per_eV_and_atom": 0.27, "mean_Bader_charges_e": {"N": -1.89, "Si": 1.61, "W": 0.91}}}, "over_the_hops": {"on_W_sites": {"substitution_energy_eV": {"count": 4, "mean": {"r²SCAN": -2.16, "PBEsol": -1.99, "RPBE": -1.96}, "r²SCAN's_range": [-3.02, -1.58], "r²SCAN's_standard_error": 0.33, "methods'_agreement_beyond_0.05_eV": {"on_each_member's_sign": {"agree": 4, "disagree": 0}, "on_each_pair's_order": {"agree": 5, "disagree": 0, "too_close_to_tell": 1}}}, "binding_to_the_vacancy_eV": {"count": 4, "mean": {"r²SCAN": -0.24, "PBEsol": -0.24, "RPBE": -0.21}, "r²SCAN's_range": [-0.53, 0.26], "r²SCAN's_standard_error": 0.17, "methods'_agreement_beyond_0.05_eV": {"on_each_member's_sign": {"agree": 4, "disagree": 0}, "on_each_pair's_order": {"agree": 5, "disagree": 0, "too_close_to_tell": 1}}}, "barrier_eV": {"count": 4, "mean": {"r²SCAN": 0.9, "PBEsol": 0.96, "RPBE": 0.77}, "r²SCAN's_range": [0.52, 1.32], "r²SCAN's_standard_error": 0.21, "methods'_agreement_beyond_0.05_eV": {"on_each_member's_sign": {"agree": 4, "disagree": 0}, "on_each_pair's_order": {"agree": 4, "disagree": 1, "too_close_to_tell": 1}}}, "activation_over_the_host's_own_atom_eV": {"count": 4, "mean": {"r²SCAN": -0.33, "PBEsol": -0.23, "RPBE": -0.3}, "r²SCAN's_range": [-0.68, 0.51], "r²SCAN's_standard_error": 0.28, "methods'_agreement_beyond_0.05_eV": {"on_each_member's_sign": {"agree": 4, "disagree": 0}, "on_each_pair's_order": {"agree": 5, "disagree": 0, "too_close_to_tell": 1}}}}}, "hops": [{"hop": 1, "cell": 1, "between_sites_of": "W", "barrier_eV": {"r²SCAN": 1.32, "PBEsol": 1.5, "RPBE": 1.12}, "end_over_start_eV": {"r²SCAN": -0.23, "PBEsol": -0.09, "RPBE": -0.32}, "substitution_energy_eV": {"r²SCAN": -3.02, "PBEsol": -2.77, "RPBE": -2.74}, "binding_to_the_vacancy_eV": {"r²SCAN": -0.53, "PBEsol": -0.57, "RPBE": -0.53}, "activation_over_the_host's_own_atom_eV": {"r²SCAN": 0.51, "PBEsol": 0.65, "RPBE": 0.49}, "barrier_of_the_host's_own_atom_eV": {"r²SCAN": 1.34, "PBEsol": 1.42, "RPBE": 1.16}, "vacancy's_formation_energy_with_no_guest_eV": {"PBEsol": 0.91, "RPBE": 0.62}, "log10_of_the_hop's_rate_per_s": {"100 °C": {"r²SCAN": -5.0, "PBEsol": -7.3, "RPBE": -2.2, "spread": 5.1}, "400 °C": {"r²SCAN": 3.3, "PBEsol": 1.9, "RPBE": 4.8, "spread": 2.9}}, "in_r²SCAN": {"with_no_vacancy": {"distance_from_the_site_Å": 0.2, "neighbours": {"N": {"count": 3, "shortest_Å": 2.02, "mean_Å": 2.17}, "Si": {"count": 2, "shortest_Å": 2.68, "mean_Å": 2.7}, "W": {"count": 8, "shortest_Å": 2.73, "mean_Å": 3.17}}, "charge_e": 1.58, "volume_Å³": 9.9, "moment_μB": 0.0}, "at_the_start": {"neighbours": {"N": {"count": 3, "shortest_Å": 2.02, "mean_Å": 2.15}, "Si": {"count": 2, "shortest_Å": 2.56, "mean_Å": 2.62}, "W": {"count": 5, "shortest_Å": 2.92, "mean_Å": 3.04}}, "charge_e": 1.64, "volume_Å³": 9.9, "moment_μB": 0.0, "atoms_near": "N 0.42 -1.97 -0.17; N -1.47 1.04 1.02; N -0.65 -0.44 -2.21; Si 2.23 1.09 0.63; Si -0.54 1.34 -2.27; W -2.34 -0.74 1.59; W 1.79 -0.74 2.21; W -0.36 -2.56 1.50; N -2.89 -0.90 -0.50; W 1.20 2.67 -1.04; Si -2.18 -1.25 -1.97; W -1.77 2.69 0.09; N -2.02 2.14 -1.86"}, "at_the_top": {"neighbours": {"N": {"count": 2, "shortest_Å": 1.94, "mean_Å": 2.28}, "Si": {"count": 2, "shortest_Å": 2.49, "mean_Å": 2.74}, "W": {"count": 7, "shortest_Å": 2.7, "mean_Å": 3.04}}, "charge_e": 1.5, "volume_Å³": 10.9, "moment_μB": 0.0}, "moving_most_across_the_top": "the guest", "at_the_end": {"neighbours": {"N": {"count": 2, "shortest_Å": 1.97, "mean_Å": 2.01}, "Si": {"count": 2, "shortest_Å": 2.5, "mean_Å": 2.57}, "W": {"count": 10, "shortest_Å": 2.89, "mean_Å": 3.07}}, "charge_e": 1.53, "volume_Å³": 9.4, "moment_μB": 0.0}, "jump_Å": 2.42, "neighbours_left_behind": 4, "other_atoms_that_moved_over_1_Å": [], "band": [[0.0, 0.0], [0.1, 0.08], [0.4, 0.59], [1.1, 1.32], [1.8, 0.55], [2.3, -0.1], [2.4, -0.3]], "moved_with_spin": false, "rise_in_the_cell's_pressure_from_start_to_top_GPa": 1.73, "estimated_change_at_a_relaxed_volume_eV": {"barrier": 0.02}}}, {"hop": 2, "cell": 1, "between_sites_of": "W", "barrier_eV": {"r²SCAN": 0.56, "PBEsol": 0.63, "RPBE": 0.48}, "end_over_start_eV": {"r²SCAN": -0.44, "PBEsol": -0.24, "RPBE": -0.5}, "substitution_energy_eV": {"r²SCAN": -2.34, "PBEsol": -2.2, "RPBE": -2.14}, "binding_to_the_vacancy_eV": {"r²SCAN": -0.35, "PBEsol": -0.34, "RPBE": -0.29}, "activation_over_the_host's_own_atom_eV": {"r²SCAN": -0.5, "PBEsol": -0.32, "RPBE": -0.43}, "barrier_of_the_host's_own_atom_eV": {"r²SCAN": 1.41, "PBEsol": 1.29, "RPBE": 1.21}, "log10_of_the_hop's_rate_per_s": {"100 °C": {"r²SCAN": 5.3, "PBEsol": 4.3, "RPBE": 6.4, "spread": 2.1}, "400 °C": {"r²SCAN": 9.0, "PBEsol": 8.4, "RPBE": 9.5, "spread": 1.1}}, "in_r²SCAN": {"with_no_vacancy": {"distance_from_the_site_Å": 0.1, "neighbours": {"N": {"count": 3, "shortest_Å": 1.91, "mean_Å": 2.22}, "Si": {"count": 1, "shortest_Å": 2.62, "mean_Å": 2.62}, "W": {"count": 5, "shortest_Å": 2.75, "mean_Å": 2.91}}, "charge_e": 1.54, "volume_Å³": 10.2, "moment_μB": 0.0}, "at_the_start": {"neighbours": {"N": {"count": 3, "shortest_Å": 1.83, "mean_Å": 2.14}, "Si": {"count": 1, "shortest_Å": 2.69, "mean_Å": 2.69}, "W": {"count": 4, "shortest_Å": 2.65, "mean_Å": 2.89}}, "charge_e": 1.59, "volume_Å³": 10.2, "moment_μB": 0.0}, "at_the_top": {"neighbours": {"N": {"count": 2, "shortest_Å": 1.92, "mean_Å": 2.28}, "Si": {"count": 4, "shortest_Å": 2.54, "mean_Å": 2.68}, "W": {"count": 6, "shortest_Å": 2.54, "mean_Å": 3.23}}, "charge_e": 1.44, "volume_Å³": 10.8, "moment_μB": 0.0, "atoms_near": "N 1.19 0.46 -1.43; W -1.59 1.62 1.13; Si 0.40 -2.45 -0.54; Si -0.35 -0.07 2.58; N -0.82 -1.86 -1.67; Si 2.52 0.90 0.45; Si 0.72 2.68 0.70; W 1.13 -2.04 1.89; Si -3.24 0.42 -0.19; W 1.52 1.46 2.67; W 1.91 2.34 -1.66; W -2.55 -1.26 2.03; W 1.33 -0.17 -3.23; N -3.29 -1.37 -0.30"}, "moving_most_across_the_top": "N, 1.9 Å from the guest", "at_the_end": {"neighbours": {"N": {"count": 1, "shortest_Å": 1.91, "mean_Å": 1.91}, "Si": {"count": 4, "shortest_Å": 2.51, "mean_Å": 2.6}, "W": {"count": 5, "shortest_Å": 2.61, "mean_Å": 3.07}}, "charge_e": 1.43, "volume_Å³": 10.5, "moment_μB": 0.0}, "jump_Å": 2.49, "neighbours_left_behind": 5, "other_atoms_that_moved_over_1_Å": [], "band": [[0.0, 0.0], [0.1, 0.15], [0.2, -0.02], [0.5, 0.27], [0.8, 0.23], [1.3, 0.3], [1.9, 0.14], [2.2, 0.18], [2.5, 0.56], [2.6, -0.18], [2.5, -0.43]], "band's_warnings": ["neb_end_point"], "moved_with_spin": false, "rise_in_the_cell's_pressure_from_start_to_top_GPa": 0.79, "estimated_change_at_a_relaxed_volume_eV": {"barrier": 0.0}}}, {"hop": 3, "cell": 2, "between_sites_of": "W", "barrier_eV": {"r²SCAN": 0.52, "PBEsol": 0.48, "RPBE": 0.28}, "end_over_start_eV": {"r²SCAN": 0.15, "PBEsol": 0.06, "RPBE": 0.02}, "substitution_energy_eV": {"r²SCAN": -1.58, "PBEsol": -1.48, "RPBE": -1.44}, "binding_to_the_vacancy_eV": {"r²SCAN": 0.26, "PBEsol": 0.23, "RPBE": 0.28}, "activation_over_the_host's_own_atom_eV": {"r²SCAN": -0.67, "PBEsol": -0.51, "RPBE": -0.6}, "barrier_of_the_host's_own_atom_eV": {"r²SCAN": 0.93, "PBEsol": 0.76, "RPBE": 0.6}, "vacancy's_formation_energy_with_no_guest_eV": {"r²SCAN": 1.03, "PBEsol": 1.45, "RPBE": 1.05}, "log10_of_the_hop's_rate_per_s": {"100 °C": {"r²SCAN": 5.9, "PBEsol": 6.4, "RPBE": 9.1, "spread": 3.2}, "400 °C": {"r²SCAN": 9.3, "PBEsol": 9.6, "RPBE": 11.1, "spread": 1.8}}, "in_r²SCAN": {"with_no_vacancy": {"distance_from_the_site_Å": 0.0, "neighbours": {"N": {"count": 2, "shortest_Å": 2.19, "mean_Å": 2.21}, "Si": {"count": 3, "shortest_Å": 2.51, "mean_Å": 2.62}, "W": {"count": 10, "shortest_Å": 2.6, "mean_Å": 3.1}}, "charge_e": 1.41, "volume_Å³": 9.4, "moment_μB": 0.0}, "at_the_start": {"neighbours": {"N": {"count": 2, "shortest_Å": 2.2, "mean_Å": 2.2}, "Si": {"count": 3, "shortest_Å": 2.49, "mean_Å": 2.59}, "W": {"count": 9, "shortest_Å": 2.78, "mean_Å": 3.16}}, "charge_e": 1.43, "volume_Å³": 10.3, "moment_μB": 0.0, "atoms_near": "N -0.03 1.40 -1.70; N 0.84 0.43 1.99; Si 2.49 -0.10 0.08; Si -2.53 -0.24 -0.23; Si 0.98 -1.42 -2.11; W 0.40 2.33 1.46; W -1.29 0.19 -2.73; W -1.00 2.81 -0.85; W -1.39 -2.16 -1.75; W 1.44 -1.49 2.42; W -0.96 0.22 3.09; W -2.37 1.82 1.28; W 0.90 -3.13 -0.18; N 0.98 3.30 -0.16; N 3.11 1.52 0.18; W 1.35 0.89 -3.10"}, "at_the_top": {"neighbours": {"N": {"count": 2, "shortest_Å": 2.09, "mean_Å": 2.42}, "Si": {"count": 3, "shortest_Å": 2.54, "mean_Å": 2.77}, "W": {"count": 8, "shortest_Å": 2.76, "mean_Å": 3.12}}, "charge_e": 1.4, "volume_Å³": 10.7, "moment_μB": 0.0, "atoms_near": "N 1.16 0.89 1.50; Si -2.32 0.44 -0.95; Si 2.31 0.67 -1.15; N -1.44 -0.92 2.16; W 1.82 -1.05 1.79; W -0.59 0.79 2.66; W 1.19 -2.48 -0.82; W 0.76 2.71 0.78; W -1.18 -1.54 -2.42; Si 1.12 -0.73 -2.80; W -2.00 2.41 0.67; N 0.15 2.29 -2.67; Si -1.09 -3.38 -0.45"}, "moving_most_across_the_top": "the guest", "at_the_end": {"neighbours": {"N": {"count": 2, "shortest_Å": 1.99, "mean_Å": 2.08}, "Si": {"count": 1, "shortest_Å": 2.5, "mean_Å": 2.5}, "W": {"count": 8, "shortest_Å": 2.7, "mean_Å": 3.06}}, "charge_e": 1.48, "volume_Å³": 10.3, "moment_μB": 0.0}, "jump_Å": 1.58, "neighbours_left_behind": 6, "other_atoms_that_moved_over_1_Å": [], "band": [[0.0, 0.0], [0.1, 0.11], [0.1, 0.31], [0.4, 0.4], [0.7, 0.41], [0.9, 0.42], [1.3, 0.28], [1.5, 0.11], [1.6, 0.07]], "moved_with_spin": false, "rise_in_the_cell's_pressure_from_start_to_top_GPa": 0.77, "estimated_change_at_a_relaxed_volume_eV": {"barrier": 0.0}}}, {"hop": 4, "cell": 3, "between_sites_of": "W", "barrier_eV": {"r²SCAN": 1.19, "PBEsol": 1.24, "RPBE": 1.21}, "end_over_start_eV": {"r²SCAN": -1.13, "PBEsol": -1.03, "RPBE": -0.88}, "substitution_energy_eV": {"r²SCAN": -1.71, "PBEsol": -1.52, "RPBE": -1.51}, "binding_to_the_vacancy_eV": {"r²SCAN": -0.33, "PBEsol": -0.27, "RPBE": -0.31}, "activation_over_the_host's_own_atom_eV": {"r²SCAN": -0.68, "PBEsol": -0.74, "RPBE": -0.65}, "barrier_of_the_host's_own_atom_eV": {"r²SCAN": 2.19, "PBEsol": 2.25, "RPBE": 2.16}, "log10_of_the_hop's_rate_per_s": {"100 °C": {"r²SCAN": -3.1, "PBEsol": -3.9, "RPBE": -3.4, "spread": 0.8}, "400 °C": {"r²SCAN": 4.3, "PBEsol": 3.8, "RPBE": 4.1, "spread": 0.5}}, "in_r²SCAN": {"with_no_vacancy": {"distance_from_the_site_Å": 0.1, "neighbours": {"N": {"count": 2, "shortest_Å": 2.01, "mean_Å": 2.08}, "Si": {"count": 4, "shortest_Å": 2.52, "mean_Å": 2.78}, "W": {"count": 8, "shortest_Å": 2.7, "mean_Å": 3.02}}, "charge_e": 1.48, "volume_Å³": 9.2, "moment_μB": 0.0}, "at_the_start": {"neighbours": {"N": {"count": 2, "shortest_Å": 1.95, "mean_Å": 2.03}, "Si": {"count": 3, "shortest_Å": 2.52, "mean_Å": 2.66}, "W": {"count": 6, "shortest_Å": 2.77, "mean_Å": 2.96}}, "charge_e": 1.48, "volume_Å³": 9.6, "moment_μB": 0.0, "atoms_near": "N -0.61 0.09 1.85; N -1.10 -1.67 -0.69; Si 1.68 0.77 -1.71; Si 0.40 -2.50 -0.23; W -0.85 1.58 -2.11; W 2.77 0.36 0.55; Si -2.23 -0.44 1.83; W 0.94 1.03 2.57; W -2.35 -0.49 -1.70; N -3.08 0.02 0.36; W -0.88 2.96 0.54; W 0.28 -1.49 -2.77; Si 1.62 2.75 0.13"}, "at_the_top": {"neighbours": {"N": {"count": 3, "shortest_Å": 1.95, "mean_Å": 2.13}, "Si": {"count": 3, "shortest_Å": 2.33, "mean_Å": 2.71}, "W": {"count": 3, "shortest_Å": 2.66, "mean_Å": 2.95}}, "charge_e": 1.59, "volume_Å³": 10.1, "moment_μB": 0.0, "atoms_near": "N -1.24 1.12 1.02; N 1.92 -0.64 0.28; Si -0.32 -1.89 -1.32; N -1.71 -0.78 -1.45; W 2.22 1.43 -0.32; W 0.32 2.03 1.80; Si 0.69 1.32 -2.31; Si -2.85 0.55 0.97; N -3.00 -1.15 0.90; W 2.86 -0.05 1.95; N 0.42 -3.02 1.65; N -0.64 -0.90 3.34"}, "moving_most_across_the_top": "the guest", "at_the_end": {"neighbours": {"N": {"count": 4, "shortest_Å": 1.97, "mean_Å": 2.11}, "Si": {"count": 3, "shortest_Å": 2.58, "mean_Å": 2.87}, "W": {"count": 5, "shortest_Å": 2.85, "mean_Å": 3.0}}, "volume_Å³": 9.1, "moment_μB": 0.0}, "jump_Å": 2.63, "neighbours_left_behind": 6, "other_atoms_that_moved_over_1_Å": [], "band": [[0.0, 0.0], [0.2, 0.2], [0.5, 0.2], [0.5, 0.19], [0.1, 0.14], [0.2, 0.16], [0.7, 0.74], [1.4, 1.2], [2.0, 0.37], [2.5, -0.8], [2.6, -1.01]], "moved_with_spin": false, "rise_in_the_cell's_pressure_from_start_to_top_GPa": -0.05, "estimated_change_at_a_relaxed_volume_eV": {"barrier": 0.0}}}], "run_times": ["r²SCAN relaxations and elastic bands in our DFT code, for a hop into a vacancy, 4 runs (111 atoms): 34 to 45 s each on one H200.", "searches for lower electronic states, and single points in r²SCAN, PBEsol and RPBE, in our DFT code, 6 runs (111 to 112 atoms): 32 to 93 s each on one H200.", "a search for paths on the learned potential PET-MAD-S 1.6, 4 runs (111 atoms): 454 to 691 s each on 4 vCPUs (AMD EPYC, Intel Xeon).", "r²SCAN relaxations and elastic bands in our DFT code, for a hop into a vacancy, 4 runs (111 atoms): 30 to 55 s each on one H100.", "searches for lower electronic states, and single points in r²SCAN, PBEsol and RPBE, in our DFT code, 9 runs (111 to 112 atoms): 30 to 99 s each on one H100.", "r²SCAN relaxations in our DFT code, of a guest on the host's site, 4 runs (112 atoms): 92 to 270 s each on 8 vCPUs (AMD EPYC, Intel Xeon).", "r²SCAN relaxation of an element's crystal in our DFT code, 2 runs (1 to 2 atoms): 9 to 12 s each on 8 vCPUs (AMD EPYC).", "PBEsol relaxation of an element's crystal in our DFT code, 2 runs (1 to 2 atoms): 7 to 8 s each on 8 vCPUs (AMD EPYC).", "RPBE relaxation of an element's crystal in our DFT code, 2 runs (1 to 2 atoms): 8 s each on 8 vCPUs (AMD EPYC)."]}